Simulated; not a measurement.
{"formula": "NaIn4I5", "space_group": "I4/m", "property": "effective masses", "method": {"name": "r²SCAN+rVV10 without spin–orbit coupling or phonons, as the bare bands' conductivity masses, averaged over each edge's carriers at 300 K", "program": "The DFT code and BoltzTraP2 26.3.1", "known_error": "In our tests against HSE06 with spin–orbit coupling, r²SCAN's mean masses were 8% off for the electrons of 12 semiconductors and 13% off for the holes of nine, which were mostly too light."}, "notes": ["A carrier's mass is the harmonic mean over directions.", "The distance to the next band is the least at one k-point, among the states within 0.1 eV of the edge.", "Spin–orbit coupling on its heavy atoms can change the masses markedly.", "Coordinates of k are in the reciprocal axes of the conventional cell.", "The remaining notes are on the crystal's structure and ground state.", "The gap of a halide in r²SCAN+rVV10 is typically 25 to 35% too narrow, by our tests."], "structure": {"cell": {"a": 10.74, "c": 6.798}, "sites": [["Na", "2a", 0, 0, 0], ["In", "8h", 0.1961, 0.4045, 0], ["I", "2b", 0, 0, 0.5], ["I", "8h", 0.1045, 0.7242, 0]], "relaxed_in": "r²SCAN+rVV10", "starting_structure": "a calculated one from the Alexandria database"}, "values": {"electron_mass_mₑ": 0.38, "electron_masses_by_direction_mₑ": {"in the ab plane": 0.38, "along c": 0.37}, "electron_density_of_states_mass_mₑ": 0.92, "effective_density_of_conduction_states_at_300_K_per_cm3": 2.2e+19, "conduction_bottom_at": "zone-boundary point k = (0.5, 0, 0.5)", "distance_to_the_next_conduction_band_eV": 0.49, "hole_mass_mₑ": 0.6, "hole_masses_by_direction_mₑ": {"in the ab plane": 1.0, "along c": 0.33}, "hole_density_of_states_mass_mₑ": 2.1, "effective_density_of_valence_states_at_300_K_per_cm3": 7.8e+19, "valence_top_at": "zone-boundary point k = (0.5, 0, 0.5)", "distance_to_the_next_valence_band_eV": 0.14}, "ground_state": {"method": "r²SCAN+rVV10", "program": "dft", "energy_above_hull_meV_per_atom": 55, "magnetic_order": "none"}, "run_times": {"this_property": ["r²SCAN+rVV10 single point with band energies (10 atoms, 32 k-points, bands at 28 k-points): 15 s on 4 vCPUs (Intel Xeon).", "r²SCAN+rVV10 single point with band energies, 5 runs (10 atoms, 32 k-points): from 15 s (bands at 258 k-points) to 28 s (bands at 320 k-points) on 16 vCPUs (Intel Xeon), summing to 1.7 min.", "BoltzTraP2, band interpolation and Boltzmann transport (10 atoms, 6 bands, 684 irreducible k-points): 11 s on 4 vCPUs (Intel Xeon).", "Together these used 28 vCPU-minutes."]}}